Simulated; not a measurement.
{"formula": "K3TaF8", "space_group": "P6_3mc", "property": "electronic permittivity and Born charges", "method": {"name": "HSE06 perturbation theory, with the ions held, on the structure from r²SCAN", "program": "dft", "known_error": "In our tests of HSE06 on 19 crystals without moments, the electronic permittivity was typically 2% from the measured one, and at worst 35% too low."}, "notes": ["The indices and the reflectance, at normal incidence, hold well below the gap and above the vibrations, and the polarisability is by Clausius and Mossotti's relation. A single permittivity is a mean over directions, and the single index and the reflectance follow from the mean electronic permittivity. The principal indices are listed lowest first, and the birefringence is their spread.", "Tensors have x along a and y in the plane of a and b, and a Born tensor is that of the atom at its site's listed position, with a row for each direction of the field. An element's sites are numbered in the structure's order.", "The structure's stability wasn't tested in HSE06.", "The values leave out spin–orbit coupling.", "The remaining notes are on the crystal's structure and ground state.", "The gap of a halide in r²SCAN is typically 25 to 35% too narrow, by our tests."], "values": {"electronic_permittivity": 2.07, "refractive_index": 1.44, "principal_refractive_indices": [1.439, 1.439, 1.443], "birefringence": 0.004, "reflectance_below_the_gap": 0.033, "electronic_polarisability_Å3_per_formula_unit": 11.5, "electronic_permittivity_tensor": [[2.07, 0, 0], [0, 2.07, 0], [0, 0, 2.08]], "born_charges_e": [{"site": "K", "mean": 1.21, "tensor": [[1.23, 0, 0], [0, 1.23, 0], [0.01, -0.01, 1.18]]}, {"site": "Ta", "mean": 5.0, "tensor": [[4.92, 0, 0], [0, 4.92, 0], [0, 0, 5.14]]}, {"site": "F1", "mean": -1.19, "tensor": [[-1.22, 0, 0], [0, -1.22, 0], [0, 0, -1.14]]}, {"site": "F2", "mean": -1.03, "tensor": [[-0.66, 0, 0], [0, -0.66, 0], [0, 0, -1.77]]}, {"site": "F3", "mean": -1.07, "tensor": [[-1.5, 0.46, 0.24], [0.46, -0.96, -0.14], [0.3, -0.18, -0.77]]}, {"site": "F4", "mean": -1.06, "tensor": [[-1.16, 0.25, 0.52], [0.25, -0.87, -0.3], [0.49, -0.29, -1.16]]}]}, "structure": {"cell": {"a": 8.227, "c": 6.242}, "sites": [["K", "6c", 0.1542, 0.8458, 0], ["Ta", "2b", "1/3", "2/3", 0.4953], ["F", "2a", 0, 0, 0.258], ["F", "2b", "1/3", "2/3", 0.8099], ["F", "6c", 0.2008, 0.7992, 0.5733], ["F", "6c", 0.438, 0.562, 0.2889]], "relaxed_in": "r²SCAN", "starting_structure": "a measured one from the Crystallography Open Database"}, "ground_state": {"method": "r²SCAN", "program": "dft", "energy_above_hull_meV_per_atom": 0, "magnetic_order": "none"}, "run_times": {"this_property": ["HSE06 single point (24 atoms, 12 k-points): 17 s on 16 vCPUs (AMD EPYC).", "HSE06 DFPT permittivity and Born charges with their ground state (24 atoms, 12 k-points, further k-points of its own for the field's response): 67 s on 16 vCPUs (AMD EPYC).", "Together these used 22 vCPU-minutes."]}}